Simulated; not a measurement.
{"material": "amorphous Hf₆₆Si₃₄ oxide", "family": "optical oxide films and glasses", "design": {"base": "Hf", "second": "Si", "second_percent": 34, "third": null, "third_percent": 0, "fourth": null, "fourth_percent": 0}, "nominal_atomic_percent": {"Hf": 22.0, "O": 66.67, "Si": 11.33}, "method": "One cell of this glass, which learned potentials quenched from the melt and DFT then relaxed. One cell's values scatter about the glass's. Springs kept the hot anions from pairing. So fast a quench leaves more disorder than a real glass has, and the composition may really crystallise or unmix. VASP then calculated the cells in r²SCAN+rVV10 at one k-point, without spin. A cell counts as relaxed if no force is over 0.15 eV/Å. A learned potential proposes how the ions follow a strain or a field, and directions in which it slides are pinned. That can leave one cell's modulus a fifth too high. The moduli are Voigt's averages, an upper bound. Neighbours are counted within 1.32 times the cation's usual distance to its three nearest anions, and their means are over the cations. The mean bond length averages each kind of bond's median. The formation energy is from the elements' crystals and molecules, whose runs had their own cutoff and k-meshes, with no correction. The electrons' responses are plain r²SCAN's. The spectrum is of independent electrons on a finer mesh, with the empty bands raised by HSE06's shift. Tauc's line is fitted where α is 30,000 to 200,000 per cm, and no gap is given where it ends well below the cells' lowest transitions. The index is at 633 nm, from ε∞ in a finite field, with that spectrum's dispersion.", "check_against_measurements": {"summary": "Against measurements on dense films and bulk glasses of oxides and oxynitrides, this method's mean error, and its root-mean-square error in a change, were: density 1% low and 5% (45 cases); Young's modulus 18% low and 21% (29 cases); index 1% high and 3% (34 cases); dielectric constant κ 3% low and 37% (76 cases); Tauc gap 13% low and 23% (31 cases, and 1 with no value). Over amorphous materials of all sorts, they were 1% high and 2% for 50 bond lengths, and 1% high and 13% for 53 coordination numbers. No formation energy or thermal conductivity was compared.", "properties": {"density": {"bar": "met", "least_change_taken_as_resolved": "12%"}, "Young's modulus": {"bar": "missed, with an error in a change of 21% (23% among films), against a bar of 11% and 64% for predicting no change", "least_change_taken_as_resolved": "26%"}, "refractive index": {"bar": "missed, with an error in a change of 4.1% among films, against a bar of 3.5% and 19% for predicting no change", "least_change_taken_as_resolved": "7%"}, "dielectric constant κ": {"bar": "missed, with an error in a change of 37% (45% among films), against a bar of 15% and 90% for predicting no change", "least_change_taken_as_resolved": "57%"}, "Tauc gap": {"bar": "missed, with an error in a change of 23%, against a bar of 9% and 39% for predicting no change", "least_change_taken_as_resolved": "26%"}, "mean bond length": {"bar": "missed, with an error in a change of 2.7% among films, against a bar of 2% and 22% for predicting no change", "least_change_taken_as_resolved": "4%"}, "mean coordination number": {"bar": "missed, with an error in a change of 13% (15% among films), against a bar of 10% and 69% for predicting no change", "least_change_taken_as_resolved": "17%"}}}, "atoms_in_the_cell": {"Hf": 22, "O": 68, "Si": 12}, "density_g_per_cm3": 6.672, "youngs_modulus_gpa": 104.743, "mean_coordination": 5.412, "mean_bond_length_angstrom": 1.984, "formation_energy_ev_per_atom": -3.425, "bulk_modulus_gpa": 76.485, "shear_modulus_gpa": 41.18, "failures": [], "structure_from_the_learned_potential": {"cubic_cell_side_angstrom": 11.049, "positions_angstrom": {"Hf": [[1.863, 1.149, 0.5], [7.566, 8.115, 10.578], [7.263, 0.462, 0.36], [4.99, 1.912, 5.787], [7.045, 5.144, 5.141], [9.773, 5.73, 0.056], [4.02, 4.611, 7.762], [4.37, 4.47, 3.424], [1.318, 2.796, 3.963], [4.613, 9.264, 0.693], [6.691, 10.563, 8.519], [2.768, 6.981, 9.998], [4.16, 1.568, 9.014], [4.178, 0.816, 2.712], [2.699, 9.822, 8.523], [0.75, 3.664, 8.975], [10.301, 8.609, 8.889], [10.825, 6.115, 6.059], [6.615, 5.161, 9.468], [5.646, 7.428, 7.185], [6.195, 7.824, 3.336], [10.204, 4.768, 3.136]], "O": [[9.864, 3.951, 1.119], [6.085, 5.291, 7.404], [2.71, 3.294, 8.631], [3.825, 8.753, 9.943], [3.231, 7.586, 0.933], [5.637, 3.692, 5.027], [8.308, 0.618, 4.997], [5.803, 3.86, 10.802], [8.407, 4.721, 3.791], [10.645, 4.205, 7.288], [5.943, 1.072, 4.053], [6.639, 1.008, 6.869], [10.389, 2.588, 3.075], [5.076, 2.887, 7.68], [8.09, 8.04, 2.754], [2.162, 5.875, 8.032], [10.847, 10.529, 9.009], [3.284, 1.456, 6.837], [5.952, 5.712, 3.377], [8.331, 9.162, 8.921], [10.669, 2.092, 9.132], [6.445, 9.591, 4.286], [3.23, 3.234, 4.574], [10.958, 1.259, 0.888], [9.279, 0.712, 7.344], [1.273, 4.351, 2.392], [10.788, 5.198, 9.602], [2.367, 1.824, 2.398], [8.733, 5.483, 6.366], [10.503, 6.467, 1.843], [8.377, 1.856, 1.199], [6.52, 7.182, 9.057], [4.357, 5.703, 9.395], [3.094, 10.697, 1.325], [10.305, 7.515, 7.304], [5.041, 2.761, 2.21], [2.033, 10.232, 6.674], [4.541, 10.765, 8.318], [3.59, 8.051, 7.413], [7.791, 5.981, 10.927], [5.991, 1.158, 9.875], [3.82, 2.08, 0.002], [1.496, 7.949, 2.897], [3.277, 6.1, 3.275], [1.394, 8.31, 9.226], [1.468, 3.218, 11.016], [0.299, 4.399, 4.775], [8.119, 10.779, 2.757], [8.261, 4.242, 8.747], [3.597, 4.429, 1.205], [10.343, 9.125, 2.546], [8.431, 0.6, 9.687], [8.449, 9.716, 0.647], [6.091, 7.978, 1.159], [8.346, 2.989, 6.379], [1.152, 1.267, 5.2], [6.239, 9.735, 10.361], [9.69, 7.674, 10.545], [3.912, 5.922, 6.187], [4.225, 8.557, 2.947], [3.601, 0.404, 4.655], [10.402, 6.836, 4.202], [2.395, 0.465, 9.655], [1.51, 7.086, 5.765], [6.312, 9.208, 7.171], [5.616, 10.992, 1.542], [1.65, 5.775, 0.102], [6.479, 7.087, 5.362]], "Si": [[9.0, 4.181, 7.323], [10.966, 7.666, 2.897], [4.673, 3.272, 0.687], [9.839, 0.726, 8.884], [8.177, 1.367, 6.396], [9.884, 2.309, 1.524], [8.773, 9.39, 2.213], [2.685, 6.838, 6.768], [7.152, 11.002, 4.061], [2.409, 0.49, 5.833], [3.014, 7.507, 2.56], [1.939, 4.445, 0.941]]}}, "structure_relaxed_by_dft": {"cubic_cell_side_angstrom": 11.003, "positions_angstrom": {"Hf": [[1.83, 1.128, 0.484], [7.542, 8.078, 10.542], [7.221, 0.475, 0.371], [4.921, 1.904, 5.744], [7.03, 5.107, 5.133], [9.754, 5.717, 0.053], [4.014, 4.588, 7.701], [4.355, 4.445, 3.432], [1.29, 2.752, 3.961], [4.6, 9.23, 0.677], [6.678, 10.533, 8.48], [2.767, 6.94, 9.951], [4.128, 1.56, 8.972], [4.126, 0.793, 2.704], [2.696, 9.771, 8.484], [0.766, 3.672, 8.948], [10.268, 8.585, 8.867], [10.802, 6.091, 6.05], [6.594, 5.134, 9.433], [5.648, 7.416, 7.152], [6.177, 7.782, 3.322], [10.186, 4.776, 3.132]], "O": [[9.851, 3.95, 1.118], [6.068, 5.261, 7.367], [2.718, 3.287, 8.613], [3.822, 8.695, 9.885], [3.22, 7.547, 0.924], [5.612, 3.674, 5.015], [8.277, 0.635, 4.958], [5.776, 3.83, 10.756], [8.385, 4.691, 3.78], [10.619, 4.17, 7.251], [5.887, 1.061, 4.038], [6.605, 1.008, 6.832], [10.349, 2.576, 3.074], [5.048, 2.86, 7.625], [8.066, 8.009, 2.718], [2.152, 5.838, 7.95], [10.812, 10.501, 8.992], [3.23, 1.415, 6.824], [5.933, 5.675, 3.36], [8.298, 9.136, 8.879], [10.625, 2.107, 9.113], [6.431, 9.543, 4.273], [3.241, 3.148, 4.573], [10.876, 1.245, 0.876], [9.233, 0.725, 7.321], [1.278, 4.328, 2.408], [10.744, 5.22, 9.522], [2.326, 1.798, 2.387], [8.706, 5.482, 6.361], [10.481, 6.468, 1.831], [8.309, 1.891, 1.213], [6.497, 7.152, 9.021], [4.347, 5.666, 9.353], [3.064, 10.632, 1.302], [10.279, 7.491, 7.283], [5.008, 2.737, 2.214], [2.0, 10.125, 6.64], [4.526, 10.707, 8.278], [3.595, 8.006, 7.37], [7.769, 5.954, 10.886], [5.953, 1.166, 9.838], [3.78, 2.059, 0.016], [1.499, 7.954, 2.896], [3.257, 6.074, 3.27], [1.39, 8.259, 9.189], [1.452, 3.2, 10.98], [0.318, 4.377, 4.773], [8.065, 10.759, 2.724], [8.242, 4.202, 8.724], [3.58, 4.414, 1.205], [10.305, 9.124, 2.56], [8.39, 0.614, 9.66], [8.421, 9.694, 0.631], [6.069, 7.933, 1.146], [8.301, 2.998, 6.336], [1.106, 1.231, 5.197], [6.212, 9.703, 10.317], [9.656, 7.662, 10.523], [3.902, 5.879, 6.105], [4.22, 8.532, 2.936], [3.554, 0.354, 4.639], [10.361, 6.807, 4.191], [2.375, 0.459, 9.6], [1.512, 7.085, 5.7], [6.305, 9.188, 7.113], [5.58, 10.938, 1.542], [1.618, 5.751, 0.101], [6.475, 7.056, 5.335]], "Si": [[8.977, 4.165, 7.296], [10.924, 7.658, 2.899], [4.645, 3.246, 0.692], [9.8, 0.743, 8.861], [8.136, 1.374, 6.36], [9.827, 2.312, 1.526], [8.741, 9.373, 2.197], [2.688, 6.813, 6.692], [7.112, 10.965, 4.042], [2.364, 0.44, 5.814], [3.005, 7.482, 2.555], [1.926, 4.429, 0.95]]}}, "run_times": ["melt and quench on the learned potential PET-MAD-S 1.6 (with VASP's single points, to correct its pressure), 6 runs (99 to 102 atoms): 6,690 to 8,865 s each on 4 vCPUs (AMD EPYC).", "r²SCAN+rVV10 relaxation in VASP, 6 runs (99 to 102 atoms): 327 to 824 s each on 16 vCPUs (AMD EPYC, Intel Xeon).", "r²SCAN response to a field in VASP, 4 runs (99 to 102 atoms): 761 to 1,850 s each on 16 vCPUs (AMD EPYC, Intel Xeon).", "r²SCAN+rVV10 force constants in VASP, 4 runs (99 to 102 atoms): 438 to 1,171 s each on 16 vCPUs (AMD EPYC, Intel Xeon).", "r²SCAN+rVV10 elastic constants in VASP, 5 runs (99 to 102 atoms): 766 to 1,408 s each on 16 vCPUs (AMD EPYC, Intel Xeon).", "HSE06 levels in VASP, 4 runs (99 to 102 atoms): 138 to 237 s each on 16 vCPUs (AMD EPYC, Intel Xeon).", "r²SCAN optical spectrum in VASP, 4 runs (99 to 102 atoms): 453 to 744 s each on 16 vCPUs (AMD EPYC, Intel Xeon).", "r²SCAN+rVV10 elastic constants in VASP, with no result: 1,277 s on 16 vCPUs (AMD EPYC)."]}